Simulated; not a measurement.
{"formula": "Ag2ZnSnTe4", "space_group": "I-4", "property": "point defect", "of": {"defect": "F on Te's site"}, "method": {"name": "HSE06 supercell at one k-point, with the atoms held where r²SCAN+rVV10 left them after a search in PBEsol, and corrected for its size", "program": "VASP 6.6.1, with our DFT code for the band gap and the permittivities, and pydefect 0.10.1 for the correction"}, "notes": ["Charges from +1 to −1 were calculated, in a supercell of 48 atoms whose images lie 11.8 Å apart. There, at one mean-value k-point, away from Γ, VASP relaxed eleven defect structures with PBEsol, and then, with r²SCAN+rVV10, the best at each charge that the defect held. A relaxation stops, often at its first step in the second functional, once it is predicted to gain under 4 meV more in the first or 8 meV in the second, and that gain is counted. One that runs out of steps may have up to 50 meV left. The size correction (after Kumagai and Oba) uses a static permittivity of 11.2 to 11.9 by axis, from our DFT code's perturbation theory with r²SCAN. That functional gives this crystal a direct gap of only 0.45 eV, so the permittivity is a rough one, from a coarse k-mesh that avoids the points of high symmetry.", "Only the nearest neighbours are listed, so longer bonds may be left out.", "The remaining notes are on the crystal's structure and ground state.", "The ground state's two gaps alone don't show whether spin–orbit coupling has inverted the bands.", "r²SCAN+rVV10 puts Cu's and Ag's filled d levels too high, so such a compound's gap is typically 0.6 to 1.1 eV too narrow, and can close.", "With spin–orbit coupling a gap in r²SCAN+rVV10 is usually too narrow, unless the bands are inverted, so it needn't be nearer the real one than the gap without."], "values": {"host_band_gap_eV": 0.88, "stable_charges": [1, -1], "further_charges_may_be_stable": true, "transition_levels": [{"charges": "+1/-1", "above_valence_band_eV": 0.5, "below_conduction_band_eV": 0.38}]}, "structure": {"cell": {"a": 6.388, "c": 12.38}, "sites": [["Ag", "2a", 0, 0, 0], ["Ag", "2c", 0, 0.5, 0.25], ["Zn", "2b", 0, 0, 0.5], ["Sn", "2d", 0, 0.5, 0.75], ["Te", "8g", 0.241, 0.2419, 0.3806]], "relaxed_in": "r²SCAN+rVV10", "starting_structure": "a calculated one, made by putting other elements into a structure from the Materials Project or the Crystallography Open Database and relaxing it with the learned potential PET-OMat"}, "ground_state": {"method": "r²SCAN+rVV10", "program": "our DFT code", "energy_above_hull_meV_per_atom": 18, "magnetic_order": "none"}, "notes_on_the_results": {"notes": ["VASP then ran HSE06 on three of the defect's structures and on the perfect cell, with the atoms held. Those are the states that were stable in r²SCAN or might become so, and the hybrid hasn't tested any other charge. The valence-band top is the perfect cell's highest level, moved by r²SCAN's step from its k-point to the true top, and the gap of 0.9 eV is HSE06's by our DFT code. These values leave out spin–orbit coupling, which narrows the ground state's gap by 0.18 eV.", "As the Fermi level rises through the gap, the defect's charge goes from +1 to −1. (+1/−1) lies 0.50 eV above the valence-band top and 0.38 eV below the conduction-band bottom. It takes more than one electron at once, but there the charge 0 lies 0.06 eV higher, so near that a negative U isn't shown.", "Counting from the valence-band top, the study from r²SCAN+rVV10's energies, in the same gap, has (+1/−1) at 0.37 eV.", "At a charge of +1, it has 1 Zn at 2.10 Å and 1 Sn at 2.11 Å, where Te had 1 Zn at 2.63 Å, 2 Ag at 2.77 Å and 1 Sn at 2.78 Å (of which 2 Ag are now 4.12 to 4.23 Å away), and lies 1.1 Å off the site. At a charge of −1, it has 1 Zn at 1.91 Å, 1 Ag at 2.60 Å and 1 Sn at 2.71 Å, where Te had 1 Zn at 2.63 Å, 2 Ag at 2.77 Å and 1 Sn at 2.78 Å (of which 1 Ag is now 3.99 Å away), and lies 0.9 Å off the site, and one Sn atom has moved 0.7 Å towards the defect's site."], "on_the_method": {"known_error": "Twenty donors' levels were 0.13 eV from measured ones on average, but the eight deeper than 0.1 eV were 0.3 off and the worst 1.2."}}, "run_times": {"this_property": ["Our DFT code, r²SCAN single point, 2 runs (8 atoms): 10 s (36 k-points) and 22 s (144 k-points) on 4 vCPUs.", "Our DFT code, r²SCAN single point with band energies, 2 runs (8 atoms, 5×5×5 k-mesh): 15 s (bands at 3 k-points) and 41 s (bands at 80 k-points) on 4 vCPUs.", "Our DFT code, HSE06 single point with band energies (8 atoms, 75 k-points, bands at 1 k-point): 80 s on 16 vCPUs (AMD EPYC).", "Our DFT code, HSE06 single point (8 atoms, 75 k-points): 65 s on 16 vCPUs (AMD EPYC).", "Our DFT code, r²SCAN single point with band energies (8 atoms, 75 k-points, bands at 4 k-points): 7 s on 4 vCPUs (Intel Xeon 6975P-C).", "Our DFT code, r²SCAN DFPT permittivity and Born charges with their ground state (8 atoms, 32 k-points): 1.8 min on 16 vCPUs (AMD EPYC).", "Our DFT code, r²SCAN DFPT Γ-point phonons with their ground state (8 atoms, 32 k-points): 62 min on 4 vCPUs (Intel Xeon Platinum 8488C).", "pydefect, finite-size charge corrections, 12 runs: 2 to 3 s each on 4 vCPUs (AMD EPYC), summing to 31 s.", "Its runs, timed or not, include those on the perfect crystal, and the semilocal search for the defect's structures."]}}